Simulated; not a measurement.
{"formula": "NpFe", "space_group": "Fd-3m", "property": "plasma frequency and Fermi velocity", "method": {"name": "r²SCAN", "program": "The DFT code and BoltzTraP2 26.3.1", "known_error": "In our tests on 28 metals, its plasma frequencies missed the measured ones by 13% in the median and were mostly too high, most of all in the magnets Fe and FeSn, at 1.7 and 2.6 times the measured."}, "notes": ["BoltzTraP2 interpolated the bands from 286 irreducible k-points. The sums over the Fermi surface are at 300 K, without spin–orbit coupling. The plasma frequency is Drude's, unscreened. All electrons are taken to have one mean free path λ, which isn't calculated. Correlations that make electrons heavier are left out.", "In reality an actinide's 5f bands are much changed by spin–orbit coupling and by correlation, which are left out, so these figures are only a rough guide wherever those bands reach the Fermi level.", "These are the figures of the magnetic order that is given, and can change much with that order.", "The remaining notes are on the crystal's structure and ground state.", "r²SCAN puts the magnetic metals Cr, Fe and Co too low in energy beside many of their compounds, so one that has been made can seem unstable, most of all where that element is among its competing phases.", "A partly filled 5f shell has several states in r²SCAN, and a calculation can end in one that is up to 0.1 eV per atom above the lowest, with another gap and another ranking of the magnetic orders. In our tests, r²SCAN's volumes for metals with moments on uranium, plutonium or americium ran from 6% too small to 15% too large.", "The ground state's moments on neptunium are the spins alone, without the orbital moments that spin–orbit coupling brings. The real moments on neptunium, and their order, may be quite different, and in many such metals they vanish.", "DFT can miss strong correlation in the 5f bands of neptunium, so the real states at the Fermi level may be quite different.", "r²SCAN can give a metal moments that are too large, or that the real one lacks, and can choose the wrong order."], "values": {"plasma_frequency_eV": 2.5, "rms_fermi_velocity_1e5_m_per_s": 2.23, "resistivity_times_mean_free_path_1e-16_ohm_m2": 18.9, "spin_polarisation_of_current_percent": 53}, "structure": {"origin_choice": 2, "cell": {"a": 6.307}, "sites": [["Np", "8a", 0.125, 0.125, 0.125], ["Fe", "8b", 0.375, 0.375, 0.375]], "relaxed_in": "r²SCAN", "starting_structure": "a calculated one from the Alexandria database"}, "ground_state": {"method": "r²SCAN", "program": "dft", "energy_above_hull_meV_per_atom": 29, "magnetic_order": "ferrimagnetic"}, "notes_on_the_results": {"notes": ["The mean plasma frequency is 2.18 eV for the majority spin and 1.22 eV for the minority spin, which add in squares. In these sums the two spins have 0.65 and 0.10 states per eV and atom, with root-mean-square velocities of 2.10 and 2.98 × 10⁵ m/s. With one relaxation time, the current's spin polarisation is 53%, in favour of the majority spin."]}, "run_times": {"this_property": ["r²SCAN single point with band energies, 3 runs (4 atoms, 15×15×15 k-mesh, spin-polarised): from 52 s (bands at 286 k-points) to 68 s (bands at 120 k-points) on 4 vCPUs (Intel Xeon), summing to 3.1 min.", "r²SCAN single point with band energies, 2 runs (4 atoms, 15×15×15 k-mesh, bands at 320 k-points, spin-polarised): 24 to 33 s each on 16 vCPUs (Intel Xeon).", "BoltzTraP2, band interpolation and Boltzmann transport, 3 runs (4 atoms, 13 bands): from 8 s (120 irreducible k-points) to 15 s (286 irreducible k-points) on 4 vCPUs (AMD EPYC), summing to 32 s.", "Together these used 30 vCPU-minutes."]}}